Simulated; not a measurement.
{"formula": "Rh3Zn2", "space_group": "P4/mmm", "property": "relaxed structure and formation energy", "method": {"name": "r²SCAN", "program": "dft", "known_error": "On alloys and other crystals with few anions or none in our tests, it missed measured formation enthalpies by 0.05 eV per atom and volumes by 1.5% on average. Its competing phases and elements may have used any of our builds. Put on one zero, their energies agreed within 0.13 meV per atom in nine of ten, but about one magnetic run in fifty ended in another state."}, "notes": ["A learned potential took the relaxation's first steps, and DFT finished it. No distortion of lower symmetry was looked for, except any that an order of spins or orbitals brings, so the crystal may be unstable against one.", "The hull is built from a list of measured and predicted phases of these elements, in the same method. Most of those were relaxed by a learned potential and then loosely by DFT, which in a few left the potential's cell as it was.", "In our tests the cohesive energies of 22 transition metals missed by 0.4 eV per atom on average, and a compound carries its elements' errors in proportion.", "The states at the Fermi level are averaged over about 0.1 eV.", "A label such as Rh1 counts that element's sites, in the structure's order.", "The formation energy is relative to fcc Rh and hcp Zn.", "Our list of phases has no other structure of this formula, so none was compared."], "structure": {"cell": {"a": 2.91, "c": 15.835}, "sites": [["Rh", "1a", 0, 0, 0], ["Rh", "1d", 0.5, 0.5, 0.5], ["Rh", "2g", 0, 0, 0.1942], ["Rh", "2g", 0, 0, 0.3917], ["Zn", "2h", 0.5, 0.5, 0.0971], ["Zn", "2h", 0.5, 0.5, 0.2913]], "relaxed_in": "r²SCAN", "before_relaxation": {"source": "a calculated one from the Alexandria database", "space_group": "P4/mmm", "cell": {"a": 2.937, "c": 16.127}, "sites": [["Rh", "1a", 0, 0, 0], ["Rh", "1d", 0.5, 0.5, 0.5], ["Rh", "2g", 0, 0, 0.1945], ["Rh", "2g", 0, 0, 0.3921], ["Zn", "2h", 0.5, 0.5, 0.0972], ["Zn", "2h", 0.5, 0.5, 0.2917]]}}, "values": {"formation_energy_eV_per_atom": -0.298, "energy_above_hull_meV_per_atom": 51, "cohesive_energy_eV_per_atom": 4.15, "band_gap_eV": 0.0, "states_at_fermi_level_per_eV_per_atom": 0.63, "unenhanced_sommerfeld_coefficient_mJ_per_K2_per_mol_of_atoms": 1.48, "density_g_per_cm3": 10.89, "volume_Å3_per_atom": 13.41, "magnetic_order": "none", "dimensions_of_bonding": 3, "is_polar": false, "nearest_neighbours_Å": {"Rh–Zn": 2.57, "Rh–Rh": 2.68}, "neighbours": {"Rh1": "8 Zn at 2.57 Å and 6 Rh (4 at 2.91 and 2 at 3.07 Å)", "Rh2": "12 Rh (8 at 2.68 and 4 at 2.91 Å)", "Rh3": "8 Zn at 2.57 Å and 6 Rh (4 at 2.91, 1 at 3.07 and 1 at 3.13 Å)", "Rh4": "4 Zn at 2.60 Å and 9 Rh (4 at 2.68, 4 at 2.91 and 1 at 3.13 Å)", "Zn1": "8 Rh at 2.57 Å and 4 Zn at 2.91 Å", "Zn2": "8 Rh (4 at 2.57 and 4 at 2.60 Å) and 4 Zn at 2.91 Å"}, "lowest_mixture_of_other_formulas": [{"formula": "RhZn", "space_group": "Pm-3m", "share_of_atoms": 0.8, "formation_energy_eV_per_atom": -0.436, "structure_is_from": "the Materials Project"}, {"formula": "Rh", "share_of_atoms": 0.2}], "energy_above_that_mixture_meV_per_atom": 51}, "notes_on_the_results": {"notes": ["The relaxed crystal is itself among the listed phases, one from Alexandria.", "No lower state came from starting with parallel or opposed spins. The first, coarse run had moments, which died in the relaxation."]}, "run_times": {"relaxation_and_ground_state": ["The learned potential PET-MAD, first guess at the structure, which DFT may not use (10 atoms): 11 s on 4 vCPUs (AMD EPYC).", "r²SCAN single point, 6 runs (10 atoms): from 19 s (288 k-points, light settings) to 51 s (288 k-points, spin-polarised, light settings) on 4 vCPUs (Intel Xeon), summing to 3.1 min.", "r²SCAN single point, 4 runs (20 atoms, 144 k-points, spin-polarised, light settings): 15 to 53 s each on 16 vCPUs (Intel Xeon), summing to 2.1 min.", "r²SCAN relaxation, 2 runs (10 atoms, 324 k-points, spin-polarised, 5 steps): 24 to 28 s each on 16 vCPUs (Intel Xeon).", "r²SCAN single point with band energies (10 atoms, 392 k-points, bands at 169 k-points): 22 s on 16 vCPUs (Intel Xeon).", "Together these used 67 vCPU-minutes."]}}